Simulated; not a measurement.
{"formula": "PbIn2Br2Cl2", "space_group": "C2/m", "property": "one free layer's structure and bands, and the energy to peel it off the crystal", "method": {"name": "r²SCAN+rVV10, with HSE06 for the gap that is marked so", "program": "dft", "known_error": "In our tests its exfoliation energies lay within the wide scatter of measurements for three crystals and 35% under the one measurement for a fourth, the gaps of 11 monolayers were on average a fifth narrower than tunnelling spectra give on a substrate (which itself narrows them), and the ionisation energies of three dichalcogenides were within 0.15 eV of the usual values on a substrate, so that with the narrow gaps their affinities came out 0.4 to 0.6 eV too large, while wide-gap BN's ionisation energy was 1.5 eV too small. Those tests were all without HSE06."}, "notes": ["Here k is in the reciprocal vectors of the layer's cell.", "The layer's other figures leave out spin–orbit coupling.", "The layer was relaxed with about 14 Å of vacuum between its images, keeping its symmetry, and wasn't tested for distortions or unstable vibrations. Its cell is converged to about 0.3% by its stress, with any steps made between relaxations in fixed cells.", "The space group and the ground state are the bulk crystal's, as are the sizes of the errors in the later notes, though their warnings about the method hold for the layer too.", "The remaining notes are on the crystal's structure and ground state.", "Without spin–orbit coupling, the gap in r²SCAN+rVV10 of a compound of Pb, Bi or Po can be far wider than the real one, as it is in PbTe and Bi₂Te₃.", "With spin–orbit coupling a gap in r²SCAN+rVV10 is usually too narrow, so it needn't be nearer the real one than the gap without."], "caution": "Some of these results are doubtful; see the notes after them.", "structure": {"free_layer": {"layer_group_in_its_standard_setting": "c2/m11", "cell": {"a": 4.176, "b": 8.694, "gamma": 103.89}, "columns": ["element", "x", "y", "height_Å"], "atoms": [["Pb", 0.0, 0.0, 0.0], ["In", 0.2058, 0.4116, -2.003], ["In", 0.7942, 0.5884, 2.003], ["Br", 0.83, 0.6601, -0.963], ["Br", 0.17, 0.3399, 0.963], ["Cl", 0.5593, 0.1186, -1.736], ["Cl", 0.4407, 0.8814, 1.736]], "relaxed_in": "r²SCAN+rVV10"}, "bulk_crystal": {"cell": {"a": 15.28, "b": 4.269, "c": 7.679, "beta": 113.57}, "sites": [["Pb", "2a", 0, 0, 0], ["In", "4i", 0.1334, 0, 0.5823], ["Br", "4i", 0.2108, 0, 0.2435], ["Cl", "4i", 0.4812, 0, 0.2371]], "relaxed_in": "r²SCAN+rVV10", "starting_structure": "a calculated one from the Alexandria database"}}, "values": {"exfoliation_energy_meV_per_Å2": 15.8, "exfoliation_energy_meV_per_atom": 81, "exfoliation_energy_without_relaxing_the_layer_meV_per_Å2": 19.2, "layer_band_gap_eV": 2.87, "layer_gap_is_direct": null, "layer_least_direct_gap_eV": 2.92, "layer_least_direct_gap_at": "Γ", "layer_band_gap_hse06_eV": 3.24, "layer_band_gap_with_spin_orbit_eV": 2.55, "layer_ionisation_energy_eV": 5.93, "layer_electron_affinity_eV": 3.06, "layer_magnetic_order": "none", "layer_thickness_between_outermost_nuclei_Å": 4.01, "layer_strain_when_freed_percent": {"least": -2.2, "greatest": 0.6}, "layer_spacing_in_the_crystal_Å": 6.41, "shortest_contact_between_layers_Å": 3.39}, "ground_state": {"method": "r²SCAN+rVV10", "program": "dft", "energy_above_hull_meV_per_atom": 68, "magnetic_order": "none"}, "notes_on_the_results": {"notes": ["The layer's gap comes out indirect, with its valence top at a point near k = (0.37, 0.32) and its conduction bottom at k = (0.5, 0), but by under 0.1 eV, too little for the method to settle.", "In HSE06, by the DFT code, at the same positions and without spin–orbit coupling, the layer's gap is 3.24 eV, direct or nearly so. The crystal's gap in HSE06 is 2.26 eV.", "In the DFT code's r²SCAN+rVV10, the layer's gap is 2.55 eV with spin–orbit coupling and 2.88 eV without.", "The shortest contact between the crystal's layers is In–Cl, which may be partly a chemical bond, unlike those in the van der Waals crystals of our tests."]}, "run_times": {"this_property": ["r²SCAN+rVV10 single point, 15 runs (7 atoms): from 9 s to 16 s (both of those: 90 k-points) on 4 vCPUs (Intel Xeon), summing to 3.5 min.", "r²SCAN+rVV10 relaxation in a fixed cell (7 atoms, 18 k-points, cell with vacuum, 6 steps): 6 s on 16 vCPUs (AMD EPYC).", "r²SCAN+rVV10 relaxation in a fixed cell, 4 runs (7 atoms, 18 k-points, cell with vacuum): from 22 s (2 steps) to 28 s (5 steps) on 4 vCPUs (Intel Xeon), summing to 98 s.", "r²SCAN+rVV10 single point with band energies, 5 runs (7 atoms, 18 k-points, cell with vacuum): from 6 s (bands at 30 k-points) to 9 s (bands at 35 k-points) on 16 vCPUs (AMD EPYC), summing to 36 s.", "HSE06 single point with band energies (7 atoms, 20 k-points, bands at 4 k-points): 31 s on 32 vCPUs (Intel Xeon).", "HSE06 single point with band energies (7 atoms, 48 k-points, bands at 8 k-points): 15 s on 16 vCPUs (AMD EPYC).", "r²SCAN+rVV10+SOC single point with band energies, 2 runs (7 atoms, 15 k-points, cell with vacuum): 11 s (with a search for the band edges over many further k-points) and 14 s (bands at 12 k-points) on 16 vCPUs.", "Together these used 59 vCPU-minutes."]}}